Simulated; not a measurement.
{"formula": "Na4FeO3", "space_group": "Cc", "property": "magnetic ordering temperature, exchange couplings and magnons", "method": {"name": "r²SCAN+U (U = 2.5 eV on Fe) fit to collinear orders' energies, with a classical Monte Carlo", "program": "The DFT code and UppASD 6.0.2", "known_error": "On oxides and fluorides with a U it was mostly too low, and came within a quarter of the measured ordering temperature for 7 of 9 in our first test but only 1 of 11 in a second, where it gave 0.1 to 2 times the measured one, and it was far too high for a ferromagnetic iodide."}, "notes": ["These values belong to the calculated collinear order, which may well not be the real one, and another order would have others.", "The couplings are from the energies of collinear orders, with the relaxed crystal held. 15 runs were made, in cells of up to 32 atoms. The k-meshes have 24 to 48 points.", "The Curie–Weiss temperature is much rougher than an ordering temperature, and can have the wrong sign where couplings compete.", "A coupling's neighbours are the number of such pairs that an atom of its first site has, on average.", "With the same couplings, quantum spins S would have mean-field and Curie–Weiss temperatures (S + 1)/S times as large as these classical ones.", "With a U the couplings and magnons may still be too strong. Classical spins order too low, which can hide that in the temperature.", "The remaining notes are on the crystal's structure and ground state.", "In our tests on oxides, the gap in r²SCAN with a U missed measured ones by 0.5 eV on average, and was about as often too wide as too narrow.", "r²SCAN+U can choose the wrong magnetic order, or give one to a crystal that really has none."], "caution": "Some of these results are doubtful; see the notes after them.", "values": {"neel_temperature_K": 7.4, "mean_field_temperature_K": 37, "curie_weiss_temperature_K": -18, "model_keeps_the_order": null, "magnon_bandwidth_meV": null, "mean_spins_with_what_they_induce_μB": {"Fe": 4.0}, "chief_couplings": [{"pair": "Fe–Fe", "distance_Å": 4.42, "neighbours": 2, "spins": "opposed", "J_meV": -4.61}, {"pair": "Fe–Fe", "distance_Å": 5.48, "neighbours": 2, "spins": "half opposed", "J_meV": 0.68}, {"pair": "Fe–Fe", "distance_Å": 5.76, "neighbours": 2, "spins": "parallel", "J_meV": 0.62}, {"pair": "Fe–Fe", "distance_Å": 5.77, "neighbours": 2, "spins": "opposed", "J_meV": 0.48}, {"pair": "Fe–Fe", "distance_Å": 6.18, "neighbours": 2, "spins": "half opposed", "J_meV": 0.41}, {"pair": "Fe–Fe", "distance_Å": 6.18, "neighbours": 2, "spins": "half opposed", "J_meV": 0.16}]}, "structure": {"cell": {"a": 10.924, "b": 5.774, "c": 8.154, "beta": 113.62}, "sites": [["Na", "4a", 0, 0.1558, 0], ["Na", "4a", 0.0754, 0.2884, 0.6844], ["Na", "4a", 0.174, 0.1604, 0.4002], ["Na", "4a", 0.2698, 0.3377, 0.086], ["Fe", "4a", 0.4032, 0.148, 0.7851], ["O", "4a", 0.0673, 0.4989, 0.9254], ["O", "4a", 0.2331, 0.0105, 0.6881], ["O", "4a", 0.4468, 0.4499, 0.7367]], "relaxed_in": "r²SCAN+U (U = 2.5 eV on Fe)", "starting_structure": "a calculated one from the Materials Project"}, "ground_state": {"method": "r²SCAN+U", "program": "dft", "energy_above_hull_meV_per_atom": 0, "magnetic_order": "antiferromagnetic"}, "notes_on_the_results": {"notes": ["They are fitted to E = −Σ J e·e over pairs of unit vectors, so a positive J favours parallel spins. There are 7 couplings, out to 7.1 Å, which take in those of longer bonds. Of the couplings, 1 is too small to tell from none, and taken as none. The fit misses the energies by 0.03 meV per spin, where those energies span 10 meV per spin.", "All of one atom's couplings add up to: Fe +9.50 meV. In such a sum each counts as positive where it favours this order. In the model, parallel spins lie 7.0 meV per spin above this order, with the structure held.", "Cooled in UppASD, the model ends in a spiral or canted state, 0.05 meV per spin below this order. That gain is 1.0% of the cooled state's energy. In that state the Fe–Fe pairs at 5.48 Å that are opposed in this order have a mean cosine of +0.05, and the Fe–Fe pairs at 5.48 Å that are parallel in this order have a mean cosine of −0.03. The gain is under twice what the fit misses its own energies by, so it doesn't show which state is really lower.", "In a classical Monte Carlo (UppASD) the cooled state orders at 7.4 K, against 37 K in mean field. That state isn't the collinear order that was calculated, but is nearly level with it and has no net moment either, so its temperatures are taken for the crystal's.", "The remaining notes are on the crystal's structure and ground state.", "The lowest calculated mixture of competing phases rests on the fitted energy of Fe, with which that metal's compounds are usually off by 0.1 eV for each of its atoms, and seldom by over 0.3. Alloys and other metal-rich compounds of Fe are left out in r²SCAN+U, and one of them might lower the mixture."]}, "run_times": {"this_property": ["r²SCAN+U single point, 14 runs (spin-polarised): from 16 s to 37 s (both of those: 32 atoms, 24 k-points) on 16 vCPUs (AMD EPYC), summing to 5.4 min.", "r²SCAN+U single point (16 atoms, 48 k-points, spin-polarised): 27 s on 4 vCPUs (AMD EPYC).", "UppASD, classical Heisenberg Monte Carlo temperature scan with the model's ground state (4 spins and 24 couplings per cell, supercells of some thousands of spins): 54 s on 16 vCPUs (AMD EPYC).", "Together these used 1.7 vCPU-hours."]}}